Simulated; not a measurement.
{"formula": "CsRb2Sb2Br9", "space_group": "P-3m1", "property": "lattice thermal conductivity", "of": {"temperature_K": 300}, "method": {"name": "harmonic phonons by finite displacements in r²SCAN+rVV10", "program": "Our DFT code for the forces and phonopy 4.13 for the interpolation, with our own scripts for the force constants and sums", "known_error": "In our tests of r²SCAN, 11 of 136 crystals with a measured structure had an imaginary mode, and in 7 crystals whose lowest mode was at 20i to 73i cm⁻¹, VASP's lay within 9 cm⁻¹ of it."}, "notes": ["The values leave out spin–orbit coupling.", "The remaining notes are on the crystal's structure and ground state.", "The gap of a halide in r²SCAN+rVV10 is typically 25 to 35% too narrow, by our tests.", "With spin–orbit coupling a gap in r²SCAN+rVV10 is usually too narrow, so it needn't be nearer the real one than the gap without."], "caution": "Some of these results are doubtful; see the notes after them.", "values": {"conductivity_W_per_m_K": null}, "structure": {"cell": {"a": 7.782, "c": 9.584}, "sites": [["Cs", "1a", 0, 0, 0], ["Rb", "2d", "1/3", "2/3", 0.333], ["Sb", "2d", "1/3", "2/3", 0.8072], ["Br", "3e", 0.5, 0, 0], ["Br", "6i", 0.1673, 0.8327, 0.6568]], "relaxed_in": "r²SCAN+rVV10", "starting_structure": "a calculated one, made by putting other elements into a structure from the Materials Project or the Crystallography Open Database and relaxing it with the learned potential PET-OMat"}, "ground_state": {"method": "r²SCAN+rVV10", "program": "our DFT code", "energy_above_hull_meV_per_atom": 9, "magnetic_order": "none"}, "notes_on_the_results": {"notes": ["No conductivity was calculated, since the Boltzmann equation needs every phonon to be real.", "There are imaginary modes at 3 of the 4 wavevectors that were calculated. The lowest calculated mode is 24i cm⁻¹ at A. It has 99% of its kinetic energy on Br. Br moves furthest. So the crystal would probably distort at 0 K, unless zero-point motion prevents it. Heat can make such a structure stable, which harmonic phonons can't show."]}, "run_times": {"this_property": ["Our DFT code, r²SCAN+rVV10 single point (14 atoms, 4×4×4 k-mesh): 12 s on 4 vCPUs (AMD EPYC).", "Our DFT code, r²SCAN+rVV10 single point, 47 runs: from 7 s (14 atoms, 4×4×4 k-mesh) to 20 s (28 atoms, 32 k-points) on 16 vCPUs (AMD EPYC), summing to 11 min.", "Our DFT code, r²SCAN DFPT permittivity and Born charges with their ground state (14 atoms, 36 k-points, further k-points of its own for the field's response): 52 s on 4 vCPUs (Intel Xeon 6975P-C).", "phonopy, phonon spectrum and thermal properties from given force constants (14 atoms): 3 s on 4 vCPUs (AMD EPYC).", "phonopy, phonon density of states from given force constants (14 atoms): 5 s on 4 vCPUs (AMD EPYC).", "Together these used 2.9 vCPU-hours."]}}